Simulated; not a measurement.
{"formula": "KMgMnCl5", "space_group": "C2/c", "property": "magnetic ground state among collinear orders", "method": {"name": "r²SCAN+U+rVV10 (U = 1.7 eV on Mn)", "program": "dft", "known_error": "On oxides and halides with a U in our tests, it told rightly whether a magnet has a net moment or is an antiferromagnet in 158 of 184, missed measured ordered moments by 0.3 μB on average, and gave an order to 10 of 11 that really have none. Its competing phases and elements may have used any of our builds. Put on one zero, their energies agreed within 0.13 meV per atom in nine of ten, but about one magnetic run in fifty ended in another state."}, "notes": ["The moments are spins alone, and a site's is that within a sphere whose radius is about 0.4 of its atom's shortest bond.", "A label such as Cl2 counts that element's sites, in the structure's order.", "In our tests on five chlorides and bromides, the gap in r²SCAN with a U was up to 1.5 eV too narrow."], "caution": "Some of these results are doubtful; see the notes after them.", "structure": {"cell": {"a": 8.431, "b": 11.52, "c": 9.111, "beta": 110.84}, "sites": [["K", "4e", 0, 0.3413, 0.25], ["Mg", "4a", 0, 0, 0], ["Mn", "4e", 0, 0.6846, 0.25], ["Cl", "4e", 0, 0.0717, 0.25], ["Cl", "8f", 0.1159, 0.198, 0.6017], ["Cl", "8f", 0.1914, 0.4345, 0.9473]], "relaxed_in": "r²SCAN+U+rVV10 (U = 1.7 eV on Mn)", "starting_structure": "a calculated one from the Alexandria database"}, "values": {"magnetic_order": "antiferromagnetic", "kind_of_order_is_decided_in_this_method": true, "net_moment_μB_per_formula_unit": 0.0, "site_moments_μB": {"Mn": [4.33, -4.33], "Cl2": [0.03, -0.03]}, "list_of_orders": [{"order": "the ground state's order (spins opposed in all of the Mn–Mn pairs at 5.21 Å and none at 6.23 Å)", "energy_meV_per_magnetic_atom": -0.7}, {"order": "spins opposed in half of the Mn–Mn pairs at 5.21 Å and half at 6.23 Å", "energy_meV_per_magnetic_atom": -0.6}, {"order": "spins opposed in none of the Mn–Mn pairs at 5.21 Å and all at 6.23 Å", "energy_meV_per_magnetic_atom": -0.6}, {"order": "spins opposed in half of the Mn–Mn pairs at 5.21 Å and all at 6.23 Å", "energy_meV_per_magnetic_atom": -0.4}, {"order": "parallel spins", "energy_meV_per_magnetic_atom": 0}]}, "ground_state": {"method": "r²SCAN+U+rVV10", "program": "dft", "energy_above_hull_meV_per_atom": 52}, "notes_on_the_results": {"notes": ["By their coarse meshes of k-points, the list's energies can be several meV off.", "The lowest orders that were compared lie within 1 meV per magnetic atom of each other, so in this method the crystal would order only below about 10 K, if at all, unless other pairs of spins couple more strongly.", "Spins are opposed in all of the Mn–Mn pairs at 5.21 Å and in none at 6.23 Å. The spins form alternating (100) layers, 3.9 Å apart.", "This is the lowest state found from ten collinear starts. The list's distances and energies, per Mn, are from rougher runs with fewer k-points, on the structure relaxed from parallel spins. With the full k-points, and relaxed only where that promised a gain, this state lies 0.7 meV per Mn below parallel spins. Relaxing this order promised next to no gain, so its structure is the one to which the parallel start relaxed. The list leaves out further states, from −0.4 up."]}}